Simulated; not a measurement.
{"formula": "Mn3Pd4Pt", "space_group": "Cmmm", "property": "magnetocrystalline anisotropy and orbital moments", "method": {"name": "r²SCAN with spin–orbit coupling, in the projected form, by second variation, summed by tetrahedra", "program": "dft", "known_error": "On 20 ferromagnetic metals in our tests, given their measured structures and orders, it had the measured easy direction for 16 and the anisotropy constant within a factor of two for 10, but another order can reverse its sign. r²SCAN has no unique form for spins that can tilt. On 60 random magnets with small cells, in the DFT code but with smearing, older PAW data and coarser k-meshes, the spin–orbit part in its multicollinear form, which we trust less, differed from the projected form's by a median of 21%, and had the other sign for 6. In the projected form, second variation came within 10% of self-consistent runs for 56 of the 58 of those that had both."}, "notes": ["The anisotropy field is 2K/M, the magnetic hardness is √(K/μ₀M²), and the bound on the energy product is for a coercivity as large as that field.", "With so heavy an element, second variation can be a third off a self-consistent result.", "The anisotropy is for 0 K, and includes the dipolar energy. We haven't tested the orbital moments against measurements.", "The remaining notes are on the crystal's structure and ground state.", "r²SCAN can give a metal moments that are too large, or that the real one lacks, and can choose the wrong order.", "r²SCAN's large moments on Mn made several metals' volumes over 5% too large in our tests."], "values": {"anisotropy_constant_MJ_per_m3": 1.8, "anisotropy_energy_meV_per_magnetic_atom": 0.45, "easy_axis": "c", "hard_axis": "a", "direction_is_clear_of_the_k_point_error": true, "anisotropy_field_T": 11, "magnetic_hardness_parameter": 3.76, "bound_on_the_energy_product_kJ_per_m3": 32, "spin_magnetisation_T": 0.4, "orbital_moments_μB": {"spins along c": {"Mn1": 0.008, "Mn2": 0.015, "Pd1": -0.006, "Pt": -0.036}, "spins along b": {"Mn1": 0.011, "Mn2": 0.014, "Pd1": 0.003, "Pt": -0.012}}}, "structure": {"cell": {"a": 7.506, "b": 7.924, "c": 3.998}, "sites": [["Mn", "2a", 0, 0, 0], ["Mn", "4j", 0, 0.2684, 0.5], ["Pd", "4e", 0.25, 0.25, 0], ["Pd", "4h", 0.2308, 0, 0.5], ["Pt", "2b", 0.5, 0, 0]], "relaxed_in": "r²SCAN", "starting_structure": "a calculated one from the Open Quantum Materials Database"}, "ground_state": {"method": "r²SCAN", "program": "dft", "energy_above_hull_meV_per_atom": 27, "magnetic_order": "ferrimagnetic"}, "notes_on_the_results": {"notes": ["In the calculated order, spins are opposed in all of the Mn1–Mn2 pairs at 2.92 Å and in none of the Mn2–Mn2 pairs at 3.67 Å. An element's sites are numbered as they come in the structure. The real crystal's pattern can be another.", "Spin–orbit coupling is added to the collinear state by second variation. In r²SCAN the spin moments within atomic spheres are Mn1 −4.16, Mn2 4.13, Pt 0.10 μB.", "The easiest direction is c. Spins along b cost 0.45 meV per magnetic atom more, and along a, the hardest, 0.50. The barrier between the first two is K = 1.80 MJ/m³, to within about 0.18 from the k-points and how they are summed.", "In meV per magnetic atom, the energy along b less that along c is made of +0.345 from spin–orbit coupling in second variation with smearing, +0.089 from removing the smearing and +0.013 from the dipolar fields between the atoms (without a sample's shape). Half the change in each element's spin–orbit energy is Mn −0.052, Pd +0.013, Pt +0.330. That splits what two elements cause together equally between them, and would add up to the first part if second order were exact.", "Orbital moments are means over a site's atoms, projected on orthogonalised (Löwdin) atomic orbitals, in second variation, and positive where parallel to the atom's spin.", "The dipolar part is summed over the spin density of the run without spin–orbit coupling. It leaves out each atom's field on itself, taking an atom to be all the points that lie nearest to it.", "In its projected form, r²SCAN sees the spin density only along the direction that is being tested, so a tilt of the spins away from that direction has no exchange field.", "The finest k-mesh has 11,664 points. The directions' energies are summed on it by tetrahedra, which have no smearing but converge more slowly with the k-mesh. The density, the spin and orbital moments and the elements' shares have a Gaussian smearing of 0.1 eV. The PAW data and the cutoff, of 627 eV, are the defaults of the DFT code."]}, "run_times": {"this_property": ["r²SCAN single point (8 atoms, 432 k-points, spin-polarised): 20 s on 8 vCPUs (Intel Xeon).", "NumPy and SciPy, dipolar sum over the spin density: 3 s on 8 vCPUs (Intel Xeon).", "r²SCAN single point with force-theorem magnetic anisotropy, continued from the converged state, 2 runs (8 atoms, 432 k-points, spin-polarised): 3.3 min (3,456-point k-mesh for the non-self-consistent bands) and 8.2 min (11,664-point k-mesh for the non-self-consistent bands) on 8 vCPUs (Intel Xeon).", "Together these used 96 vCPU-minutes."]}}